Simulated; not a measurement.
{"formula": "Ca(SH)I", "space_group": "P6_3mc", "property": "band gap", "method": {"name": "HSE06, without phonons or spin–orbit coupling, but for the values that name the coupling", "program": "dft", "known_error": "In our tests on crystals other than halides to which it gave 4 to 6 eV, HSE06 missed 14 measured band gaps by 0.4 eV on average, nearly always too narrow, and 28 edges of absorption by as much, either way."}, "notes": ["The change that spin–orbit coupling makes to the gap is from HSE06 made self-consistent with it."], "values": {"band_gap_eV": 4.76, "gap_type": "indirect", "valence_top_at": "Γ", "conduction_bottom_at": "M", "least_direct_gap_eV": 5.1, "least_direct_gap_at": "M", "band_gap_with_spin_orbit_eV": 4.45, "least_direct_gap_with_spin_orbit_eV": 4.93}, "structure": {"cell": {"a": 4.449, "c": 12.577}, "sites": [["Ca", "2b", "1/3", "2/3", 0], ["H", "2a", 0, 0, 0.1948], ["S", "2a", 0, 0, 0.088], ["I", "2b", "1/3", "2/3", 0.3472]], "relaxed_in": "r²SCAN+rVV10", "starting_structure": "a calculated one, made by putting other elements into a structure from the Materials Project or the Crystallography Open Database and relaxing it with the learned potential PET-OMat"}, "ground_state": {"method": "r²SCAN+rVV10", "program": "dft", "energy_above_hull_meV_per_atom": 15, "band_gap_eV": 4.06, "band_gap_with_spin_orbit_eV": 3.79, "magnetic_order": "none"}, "run_times": {"this_property": ["HSE06 single point with band energies (8 atoms, 50 k-points, bands at 4 k-points): 19 s on 16 vCPUs (AMD EPYC).", "HSE06 single point (8 atoms, 32 k-points): 13 s on 16 vCPUs (AMD EPYC).", "HSE06+SOC single point (8 atoms, 32 k-points): 31 s on 16 vCPUs (AMD EPYC).", "Together these used 17 vCPU-minutes."]}}